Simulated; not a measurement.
{"formula": "Sn6As5", "space_group": "C2/m", "property": "orbital make-up of the electronic states", "method": {"name": "r²SCAN+rVV10, with Löwdin's projections of the states", "program": "our DFT code", "known_error": "In our tests on 61 crystals, our DFT code and VASP agreed within 0.05 eV on a centre and 1 point on a share nine times in ten, but another choice of orbitals often changes a share by 10 to 60% of itself, and typically moves a centre by 0.1 eV, or by 0.3 for an early metal's d and 0.7 for a metal's p."}, "notes": ["Our DFT code projects the states on free atoms' orbitals, made orthogonal by Löwdin's method, and our own script averages over energy, so counts and shares are approximate.", "A shell's centre is the mean energy of the middle 80% of its filled states, over all its element's atoms, and its marks are the means around their 10% and 90% points. Its count includes its share of the bonds, so a formally empty shell has one too.", "Energies are from the Fermi level, and states are counted down to −17 eV. A shell may have gaps between its marks, so its centre is a mean and needn't be a level. Weight in a distant band can pull a mark far out, and the centre too.", "Densities of states are of both spins, and are converged to about 5%, except beside narrow peaks and in dips. Those at the Fermi level are averaged over about 0.1 eV, so beside a steep edge they take in its tail.", "The rest of the states lies in shells that aren't named, such as most elements' outer s, or in no orbital, as between the atoms.", "These states are calculated without spin–orbit coupling, which would split Sn 5p."], "values": {"filled_shells": {"Sn 5s": {"electrons_per_atom": 1.6, "centre_eV": -6.5, "lower_mark_eV": -10.5, "upper_mark_eV": -1.5}, "Sn 5p": {"electrons_per_atom": 2.1, "centre_eV": null, "lower_mark_eV": null, "upper_mark_eV": -0.7}, "As 4s": {"electrons_per_atom": 1.7, "centre_eV": -10.86, "lower_mark_eV": -12.7, "upper_mark_eV": -5.0}, "As 4p": {"electrons_per_atom": 3.6, "centre_eV": -3.36, "lower_mark_eV": -7.5, "upper_mark_eV": -0.9}}, "states_at_the_fermi_level_per_eV_per_atom": 0.37, "mean_states_per_eV_per_atom_in_ranges_from_the_fermi_level": {"−1.5 to 0 eV": 0.47, "−0.3 to 0 eV": 0.43, "0 to 0.3 eV": 0.34, "0 to 1.5 eV": 0.35}, "shares_at_the_fermi_level_percent": {"As 4p": 40, "Sn 5p": 36, "Sn 5s": 18, "As 4s": 4, "the rest": 3}, "states_at_the_fermi_level_per_eV_per_atom_of_its_element": {"Sn 5s": 0.12, "Sn 5p": 0.24, "As 4s": 0.029, "As 4p": 0.33}}, "structure": {"cell": {"a": 7.01, "b": 12.271, "c": 6.992, "beta": 109.63}, "sites": [["Sn", "4i", 0.2435, 0, 0.7473], ["Sn", "8j", 0.2458, 0.1707, 0.2476], ["As", "2a", 0, 0, 0], ["As", "4g", 0, 0.3274, 0], ["As", "4h", 0, 0.1646, 0.5]], "relaxed_in": "r²SCAN+rVV10", "starting_structure": "a calculated one from the Alexandria database"}, "ground_state": {"method": "r²SCAN+rVV10", "program": "our DFT code", "energy_above_hull_meV_per_atom": 93, "magnetic_order": "none"}, "notes_on_the_results": {"notes": ["Part of Sn 5p lies far down, among the s bands, which pull its lower mark down to −11.4 eV, and can pull its centre too, which comes out at −3.83 eV, so neither is given as a value.", "Within 1.5 eV of the Fermi level the density of states, per eV and atom and averaged over about 0.1 eV, is highest (0.59) at −1.25 eV. Within 1.5 eV of the Fermi level it is lowest (0.32) at +1.25 eV."]}, "run_times": {"this_property": ["Our DFT code, r²SCAN+rVV10 single point with density of states (11 atoms, 6×6×6 k-mesh, 1,440-point k-mesh for the density of states): 2.5 min on 16 vCPUs (Intel Xeon)."]}}